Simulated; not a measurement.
{"formula": "Y4TiCo5", "space_group": "P4/mmm", "property": "magnetic ground state among collinear orders", "method": {"name": "r²SCAN", "program": "dft", "known_error": "On metals of V to Ni other than oxides and halides in our tests, it told rightly whether a magnet has a net moment or is an antiferromagnet in 82 of 96, made strong magnets' net moments 14% too large on average, and gave moments to 13 of 22 that have no magnetic order. Its competing phases and elements may have used any of our builds. Put on one zero, their energies agreed within 0.13 meV per atom in nine of ten, but about one magnetic run in fifty ended in another state."}, "notes": ["The moments are spins alone, and a site's is that within a sphere whose radius is about 0.4 of its atom's shortest bond.", "A label such as Y1 counts that element's sites, in the structure's order.", "The polarisation is averaged over about 0.1 eV.", "Moments that are too large can reverse the polarisation's sign, as they do in iron.", "r²SCAN puts the magnetic metals Cr, Fe and Co too low in energy beside many of their compounds, so one that has been made can seem unstable, most of all where that element is among its competing phases.", "In our tests r²SCAN made most magnetic metals' net moments too large, a few by over half. A weak moment can be several times too large, and even a large one may not be real."], "caution": "Some of these results are doubtful; see the notes after them.", "values": {"magnetic_order": "ferrimagnetic", "kind_of_order_is_decided_in_this_method": true, "net_moment_μB_per_formula_unit": 2.46, "magnetisation_T": 0.16, "site_moments_μB": {"Y1": -0.27, "Y2": -0.3, "Ti": -0.71, "Co1": 1.27, "Co2": 1.46, "Co3": 1.29}, "spin_polarisation_at_fermi_level_percent": 23, "list_of_orders": [{"order": "the ground state's order (spins opposed in none of the Co2–Co2 pairs at 2.66 Å, all of the Co2–Ti pairs at 2.68 Å, none of the Co1–Co1 pairs at 3.29 Å and none of the Co1–Co3 pairs at 3.45 Å)", "energy_meV_per_magnetic_atom": 0}, {"order": "spins opposed in none of the Co2–Co2 pairs at 2.66 Å, all of the Co2–Ti pairs at 2.68 Å, none of the Co1–Co1 pairs at 3.29 Å and all of the Co1–Co3 pairs at 3.45 Å", "energy_meV_per_magnetic_atom": 9.3}, {"order": "spins opposed in all of the Co2–Co2 pairs at 2.66 Å, none of the Co1–Co1 pairs at 3.29 Å and none of the Co1–Co3 pairs at 3.45 Å (no moment on Ti)", "energy_meV_per_magnetic_atom": 10.6}]}, "structure": {"cell": {"a": 3.29, "c": 16.686}, "sites": [["Y", "2g", 0, 0, 0.1919], ["Y", "2g", 0, 0, 0.3971], ["Ti", "1a", 0, 0, 0], ["Co", "1d", 0.5, 0.5, 0.5], ["Co", "2h", 0.5, 0.5, 0.0798], ["Co", "2h", 0.5, 0.5, 0.2931]], "relaxed_in": "r²SCAN", "starting_structure": "a guess, made by putting other elements into a known structure and scaling its cell"}, "ground_state": {"method": "r²SCAN", "program": "dft", "energy_above_hull_meV_per_atom": 71}, "notes_on_the_results": {"notes": ["By their coarse meshes of k-points, the list's energies can be several meV off.", "This is the lowest state found from 33 collinear starts. The list's distances and energies, per Co, are from rougher runs with fewer k-points, on the structure relaxed from parallel spins. Some spins of a parallel start turned over by themselves, so there is no relaxed parallel state to compare with. The list leaves out further states, from +13.0 up."]}}